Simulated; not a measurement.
{"formula": "Ca2Pt6B", "space_group": "Fm-3m", "property": "surface energy and work function", "of": {"face": "(1 0 0)", "termination": "half a plane of Ca2Pt2, with Pt4B at 2.05 Å beneath it as cut"}, "method": {"name": "r²SCAN on a slab", "program": "dft", "known_error": "In our r²SCAN tests, work functions were 0.2 eV too low on average and up to 0.7 (37 faces of 16 crystals), and five elements' mean surface energies within 21% of measurement; compounds' are untested."}, "notes": ["The surface stress is rough: in our test on one face of a metal, it went from 0.8 to 1.9 N/m with the mesh and the thickness.", "The cut leaves half of one plane on each side, and a face that ends in a whole plane can have very different values.", "The cut breaks 34.8 Ca–Pt (2.94 Å) and 5.8 Pt–B (2.14 Å) bonds per nm², for the two new faces together.", "The slab is bare and stoichiometric. A learned potential (PET-OMat) chose its cut and starting positions, from which r²SCAN relaxed it. A reconstruction may have been missed, and no other thickness was tried.", "The values leave out spin–orbit coupling."], "structure": {"cell": {"a": 8.307}, "sites": [["Ca", "8c", 0.25, 0.25, 0.25], ["Pt", "24e", 0.2573, 0, 0], ["B", "4a", 0, 0, 0]], "relaxed_in": "r²SCAN", "starting_structure": "a calculated one from the Alexandria database", "slab": {"atoms": 27, "thickness_A": 12.5, "surface_cell": {"a": 5.87, "b": 5.87, "gamma": 90.0}}}, "values": {"surface_energy_J_per_m2": 1.88, "work_function_eV": 3.12, "tensile_surface_stress_averaged_over_directions_N_per_m": 0.8, "outer_atoms_move_out_from_slab_middle_A": {"Pt": -0.37, "Ca": -0.06}}, "ground_state": {"method": "r²SCAN", "program": "dft", "energy_above_hull_meV_per_atom": 22, "magnetic_order": "none"}, "notes_on_the_results": {"notes": ["Another cut of this face gives 1.75 J/m², as the mean of its two sides."]}, "run_times": {"this_property": ["The learned potential PET-OMat, first guess at the structure, which DFT may not use (9 atoms): 17 s on 4 vCPUs (Intel Xeon).", "The learned potential PET-OMat, screening and relaxations of candidate slabs, 3 runs (at most 112 atoms): from 19 s (1 face) to 78 s (7 faces) on 16 vCPUs (Intel Xeon), summing to 2.2 min.", "r²SCAN relaxation in a fixed cell, 5 runs (cell with vacuum): from 18 s (27 atoms, 49 k-points, 4 steps) to 55 s (36 atoms, 35 k-points, 5 steps) on 16 vCPUs (Intel Xeon), summing to 3.1 min.", "r²SCAN single point, 5 runs (cell with vacuum): from 15 s (27 atoms, 100 k-points) to 85 s (36 atoms, 70 k-points) on 16 vCPUs, summing to 3.5 min.", "r²SCAN single point, 3 runs (9 atoms): from 2.7 min (1,400 k-points) to 4.3 min (1,610 k-points) on 4 vCPUs (Intel Xeon), summing to 10 min.", "Together these used 3.0 vCPU-hours.", "These runs were for 5 cuts of its faces together."]}}